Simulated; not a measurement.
{"formula": "C13H32Br2N2O2", "space_group": "P1", "property": "spin–orbit splittings at the band edges", "method": {"name": "r²SCAN with spin–orbit coupling", "program": "dft", "known_error": "In our tests on 11 semiconductors with no atom heavier than tellurium, r²SCAN's split-off energies were typically 5% under the measured ones (in Carrier and Wei, arXiv:cond-mat/0403409), while its gaps are usually too narrow, and its spin splittings have had only one test against measurement (Sakano et al., arXiv:1205.3005)."}, "notes": ["The bands, and so the gap, were made self-consistent with spin–orbit coupling, with no atom moved.", "Coordinates of k are in the reciprocal axes of the conventional cell.", "The remaining notes are on the crystal's structure and ground state.", "In a crystal of molecules, the gap in r²SCAN+rVV10 was typically 35 to 45% narrower than by G₀W₀ in our tests."], "structure": {"cell": {"a": 6.812, "b": 6.835, "c": 10.617, "alpha": 103.57, "beta": 93.48, "gamma": 111.69}, "sites": [["C", "1a", 0, 0, 0], ["C", "1a", 0.0091, 0.0575, 0.8698], ["C", "1a", 0.0711, 0.7499, 0.2491], ["C", "1a", 0.1502, 0.6167, 0.1408], ["C", "1a", 0.2042, 0.44, 0.3712], ["C", "1a", 0.2268, 0.8111, 0.3752], ["C", "1a", 0.3586, 0.6242, 0.2062], ["C", "1a", 0.5492, 0.8011, 0.578], ["C", "1a", 0.5579, 0.7519, 0.4321], ["C", "1a", 0.6646, 0.0975, 0.8518], ["C", "1a", 0.6876, 0.741, 0.8366], ["C", "1a", 0.7749, 0.9179, 0.6544], ["C", "1a", 0.7914, 0.7935, 0.9781], ["H", "1a", 0.0712, 0.2318, 0.8763], ["H", "1a", 0.0298, 0.4494, 0.1042], ["H", "1a", 0.0499, 0.3734, 0.307], ["H", "1a", 0.0728, 0.8992, 0.2283], ["H", "1a", 0.0966, 0.9803, 0.8078], ["H", "1a", 0.1435, 0.9739, 0.027], ["H", "1a", 0.1542, 0.7994, 0.4631], ["H", "1a", 0.1794, 0.6842, 0.057], ["H", "1a", 0.1789, 0.4658, 0.4731], ["H", "1a", 0.2503, 0.2899, 0.6762], ["H", "1a", 0.2884, 0.3313, 0.3476], ["H", "1a", 0.3516, 0.9746, 0.3932], ["H", "1a", 0.3942, 0.4794, 0.1717], ["H", "1a", 0.4279, 0.2441, 0.6065], ["H", "1a", 0.458, 0.9026, 0.6032], ["H", "1a", 0.469, 0.6489, 0.6036], ["H", "1a", 0.4923, 0.771, 0.202], ["H", "1a", 0.4959, 0.014, 0.8092], ["H", "1a", 0.5137, 0.683, 0.8215], ["H", "1a", 0.6301, 0.6333, 0.4017], ["H", "1a", 0.6462, 0.9011, 0.4045], ["H", "1a", 0.6819, 0.1292, 0.9583], ["H", "1a", 0.6666, 0.31, 0.4366], ["H", "1a", 0.6874, 0.828, 0.0464], ["H", "1a", 0.7372, 0.6265, 0.7705], ["H", "1a", 0.7368, 0.2496, 0.8245], ["H", "1a", 0.8005, 0.4024, 0.5798], ["H", "1a", 0.8211, 0.6536, 0.9926], ["H", "1a", 0.8563, 0.0795, 0.6395], ["H", "1a", 0.8708, 0.8217, 0.6275], ["H", "1a", 0.9079, 0.6502, 0.2577], ["H", "1a", 0.9946, 0.1317, 0.0791], ["O", "1a", 0.3052, 0.1769, 0.6475], ["O", "1a", 0.6568, 0.3508, 0.5301], ["N", "1a", 0.339, 0.6548, 0.35], ["N", "1a", 0.7793, 0.9543, 0.8], ["Br", "1a", 0.0979, 0.5517, 0.7388], ["Br", "1a", 0.6107, 0.205, 0.2136]], "relaxed_in": "r²SCAN+rVV10", "starting_structure": "a measured one from the Crystallography Open Database"}, "values": {"r²SCAN_gap_without_the_coupling_eV": 5.42, "r²SCAN_gap_with_the_coupling_eV": 5.29, "valence_top_at": "near k = (0.13, 0.13, 0.29)", "conduction_bottom_at": "Γ", "valence_spin_splitting_meV": 89, "conduction_spin_splitting_meV": 0, "conduction_spin_splitting_coefficient_α_eV_Å": "under 0.05"}, "ground_state": {"method": "r²SCAN+rVV10", "program": "dft", "energy_above_hull_meV_per_atom": 102, "magnetic_order": "none"}, "notes_on_the_results": {"notes": ["Without the coupling, neither edge is a threefold level that lies clear of the other bands, so no split-off energy is given.", "Spins at the valence edge: the band's two branches lie 89 meV apart, with their spins roughly along [1 2 3]. The edge is a valley away from the k-points at which time reversal makes them meet, so it has no linear coefficient. Of such points the band comes nearest to the edge at the zone-boundary point k = (0, 0, 0.5), 31 meV lower, near which its branches part by 2αk, with α of 0.29 eV Å roughly along [1 1 0] and next to nothing across it.", "Spins at the conduction edge: the band's two branches lie within 1 meV of each other. Near Γ they have no splitting that is linear in k, or one with a coefficient under 0.05 eV Å. The fit gives about 0.006, which is too small to be resolved here.", "The remaining notes are on the crystal's structure and ground state.", "Its volume ends 6% smaller than in the measured structure from which it began. The calculation leaves out thermal and zero-point expansion."]}, "run_times": {"this_property": ["r²SCAN single point, 2 runs (51 atoms): 11 s (24 k-points) and 27 s (90 k-points) on 16 vCPUs (Intel Xeon).", "r²SCAN single point with band energies, 2 runs (51 atoms, 24 k-points): 18 s (bands at 14 k-points) and 41 s (bands at 105 k-points) on 16 vCPUs (Intel Xeon).", "r²SCAN+SOC single point with band energies (51 atoms, 24 k-points, with a search for the band edges over many further k-points): 3.8 min on 16 vCPUs (Intel Xeon).", "Together these used 86 vCPU-minutes."]}}